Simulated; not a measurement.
{"formula": "AlSb", "space_group": "P6_3mc", "property": "point defect", "of": {"defect": "Al vacancy"}, "method": {"name": "r²SCAN+rVV10 supercell at one k-point, searched from several starting structures in PBEsol, corrected for its size, and set against HSE06's band edges", "program": "VASP 6.6.1, with our DFT code for the band edges and the permittivity, and pydefect 0.10.1 for the correction"}, "notes": ["Charges from +1 to −3 were calculated, in a supercell of 48 atoms whose images lie 11.2 Å apart. There, at one mean-value k-point, away from Γ, VASP relaxed 27 defect structures with PBEsol, and then, with r²SCAN+rVV10, the best at each charge that the defect held. A relaxation stops, often at its first step in the second functional, once it is predicted to gain under 4 meV more in the first or 8 meV in the second, and that gain is counted. One that runs out of steps may have up to 50 meV left. The size correction (after Kumagai and Oba) uses a static permittivity of 11.1 to 11.7 by axis.", "At a charge of −1 or above, the vacancy's holes can bond the anions around it in many ways. So further starting structures brought those anions together, or moved one towards the empty site. The most promising new structures, if any, were also relaxed in r²SCAN+rVV10, and count where it finds them clearly lower. A still lower one isn't ruled out.", "The remaining notes are on the crystal's structure and ground state.", "The gap in r²SCAN+rVV10 is typically 20 to 30% too narrow, by our tests.", "With spin–orbit coupling a gap in r²SCAN+rVV10 is usually too narrow, so it needn't be nearer the real one than the gap without."], "caution": "Some of these results are doubtful; see the notes after them.", "structure": {"cell": {"a": 4.339, "c": 7.156}, "sites": [["Al", "2b", "1/3", "2/3", 0], ["Sb", "2b", "1/3", "2/3", 0.3736]], "relaxed_in": "r²SCAN+rVV10", "starting_structure": "a calculated one from the Materials Project"}, "values": {"host_band_gap_eV": 1.64, "stable_charges": null, "transition_levels": [{"charges": "0/-1", "above_valence_band_eV": null, "below_conduction_band_eV": null}, {"charges": "-1/-2", "above_valence_band_eV": 0.45, "below_conduction_band_eV": 1.19}, {"charges": "-2/-3", "above_valence_band_eV": 1.04, "below_conduction_band_eV": 0.6}], "formation_energy_with_fermi_level_at_valence_band_top_eV": {"0": null, "-1": 3.04, "-2": 3.48, "-3": 4.52}, "formation_energy_with_fermi_level_in_mid_gap_eV": 1.84, "growth_for_these_energies": {"favours_the_defect": "most", "chemical_potentials_from_elements_at_0_K_eV": {"Al": -0.46}, "in_equilibrium_with": ["elemental Sb"]}, "opposite_growth": {"chemical_potentials_from_elements_at_0_K_eV": {"Al": 0.0}, "in_equilibrium_with": ["elemental Al"], "adds_to_formation_energy_eV": 0.46}, "unpaired_electrons": {"-1": 2, "-2": 1, "-3": 0}, "capture_of_a_carrier": {"charge_before": -3, "captures": "hole", "zero_phonon_line_eV": 1.04, "relaxation_energy_eV": 0.1, "mean_phonon_energy_meV": null, "huang_rhys_factor": null, "classical_barrier_to_nonradiative_capture_eV": null, "emission_peak_if_radiative_eV": 0.94, "emission_width_at_300_K_eV": 0.17}}, "ground_state": {"method": "r²SCAN+rVV10", "program": "our DFT code", "energy_above_hull_meV_per_atom": 7, "magnetic_order": "none"}, "notes_on_the_results": {"notes": ["Aligned by the mean electrostatic potential, HSE06's valence-band top lies 0.20 eV below r²SCAN+rVV10's, and its conduction-band bottom 0.05 eV above r²SCAN+rVV10's, whose gap is 1.39 eV with the supercell's settings. These values leave out spin–orbit coupling, which narrows the ground state's gap by 0.22 eV. Unless it is said below, a deep level stays put while those edges move, so its depth changes by that edge's shift.", "The level (0/−1) isn't given: a further hole may well be held like the one before it, but this method can't show how deeply. Whatever that state's energy, the charges +1 and −1 cross 0.12 eV above the valence-band top and 1.52 eV below the conduction-band bottom, so the acceptor level is at least that deep. At a charge of −1 the hole has a wide orbital made of the band's own states, so that hole's energy is counted from the valence-band top, and moves with it from r²SCAN to HSE06.", "At a charge of −3, its 4 nearest Sb (at first 2.67 Å away) move about 0.25 Å inwards. At a charge of −2, with one unpaired electron and 40% of the atoms' spin on one Sb, its 4 nearest Sb (at first 2.67 Å away) move about 0.25 Å inwards. At a charge of −1, with two unpaired electrons and 52% of the atoms' spin on three Sb, its 4 nearest Sb (at first 2.67 Å away) move about 0.25 Å inwards. At a charge of +1, one Sb atom nearby moves 2.4 Å, into the empty site, and then has 3 Sb at 2.86 Å.", "At a charge of −3 the defect can capture a hole from the valence-band top, which frees 1.04 eV. The atoms then move, by 2.1 amu^½ Å in mass-weighted distance, and give 0.10 eV to phonons, so the emission peaks at 0.94 eV. Of that relaxation, 0.02 eV is the correction for the cell's size, mostly for the ions' polarisation beyond it. The motion and its forces are only those within the cell. They relax too little within the cell for the phonons' energy to be told from noise, but by a classical estimate the band is 0.17 eV wide at half its height at 300 K. As it came, that energy is 23 meV, for a Huang–Rhys factor of 4.3, which is only for information. The two states' parabolas cross 2.2 eV up, which is the classical barrier to capture without light. Any error in HSE06's gap passes into these energies. With so little relaxation the barrier can't be told from noise either. In our tests in GaN, this method's emission peaks were 0.15 to 0.9 eV too low.", "These further numbers aren't settled. By r²SCAN+rVV10's own states, at +1, 0, −1, −2 and −3, (0/−1) lies 0.07 eV inside the valence band. A carrier in a wide orbital is counted from its band edge there, and moves with it from r²SCAN to HSE06. The energy of so spread a hole depends on the cell. At its one k-point, the perfect crystal's highest filled level lies 0.31 eV below the valence-band top.", "Whether a charge more positive than 0 is stable isn't known, since that turns on an energy that this method can't give.", "These numbers aren't settled, and are only for information. The charges that came out stable are +1, −1, −2 and −3. With the Fermi level at the valence-band top, the formation energy came out at 2.80 eV at a charge of +1 and 2.98 eV or less at 0. A bound isn't a run's energy, but that of the next charge with a weakly bound carrier added. Counted from the valence-band top, the runs put the level (+1/−1) at 0.12 eV.", "With the Fermi level less than 0.13 eV below the conduction-band bottom its energy is below zero, so it would form until it had pushed the Fermi level back.", "The size correction reaches 1.7 eV, so the energy at a charge of −3 is less sure. No charge more positive than +1 was calculated, though one was stable low in the gap for most such vacancies that we took further, so a level may be missing. Each charge's spin was chosen at a k-point that splits degenerate levels, and in PBEsol unless another came close there, so a higher one may be the true one. At a charge of +1 it has in effect become Sb on Al's site beside a vacancy of Sb. No barrier to that change was calculated, so a plain vacancy may persist, with other levels. Only the nearest neighbours are listed, so longer bonds may be left out.", "The remaining notes are on the crystal's structure and ground state.", "The crystal lies 7 meV per atom above another structure of this formula, a measured one (COD 9008832) in space group F-43m."], "on_the_method": {"known_error": "This sort of defect wasn't checked systematically, but donors' levels deeper than 0.1 eV were 0.4 eV from measured ones on average, and anion vacancies' 0.6 eV; formation energies were 0.5 eV off for Schottky and Frenkel pairs, nearly all in halides, and a like calculation of neutral oxygen vacancies was 0.8 eV off."}}, "run_times": {"this_property": ["Our DFT code, r²SCAN single point, 2 runs (4 atoms): 5 s (108 k-points) and 6 s (486 k-points) on 4 vCPUs (AMD EPYC).", "Our DFT code, r²SCAN single point with band energies, 3 runs (4 atoms): from 5 s (108 k-points, bands at 23 k-points) to 9 s (196 k-points, bands at 4 k-points) on 4 vCPUs, summing to 22 s.", "Our DFT code, HSE06 single point with band energies (4 atoms, 144 k-points, bands at 1 k-point): 10 s on 16 vCPUs (AMD EPYC).", "Our DFT code, r²SCAN DFPT Γ-point phonons, permittivity and Born charges with their ground state (4 atoms, 245 k-points, 600-point k-mesh for the density and further k-points of its own for the field's response): 1.9 min on 4 vCPUs (Intel Xeon).", "pydefect, finite-size charge corrections, 32 runs: 2 to 3 s each on 4 vCPUs, summing to 72 s.", "Its runs, timed or not, include those on the perfect crystal, and any on an element, but not those behind its hull of competing phases."]}}